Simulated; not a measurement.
{"material": "amorphous SiO₂/largely crystalline HfO₂ with an oxide layer of 75% Ba and 25% Ti", "family": "dipole layers between amorphous silica and largely crystalline hafnia", "design": {"dopant": "Ba", "codopant": "Ti", "share": 25}, "added_cations_1e14_per_cm2": {"Ba": 5.44, "Ti": 1.81}, "method": "Learned potentials made this structure. NEP89 quenched the two films, and PET-MAD relaxed them, and then, with every mass set to 25 u, melted the middle of the stack at 5000 K, held it at 3200 K for 4.5 ps, cooled it to 1400 K in 9 ps and then to 100 K, and relaxed it. r²SCAN at 500 eV (PAW, Γ point, dipole correction) then relaxed it for up to 12 steps, towards 0.12 eV/Å. Atoms tagged 0 stayed where the potentials put them, and those tagged 2 moved as one body. The undoped stacks' and crystalline oxides' values were calculated beforehand in the DFT code, with the same PAW files. A threshold shift is the vacuum step of a blank, which is the same stack with a layer of HfO₂, less this stack's.", "check_against_measurements": "This method missed its check: for six elements, differences between mean shifts were 0.32 V off, where 0.25 was allowed and predicting no change gives 0.44. That supports a large change's direction, and not its size. The other quantities are unchecked. No measured shift was compared for Ba. Measured with Ti alone, in other stacks: about +0.25 V for 1 nm of its oxide (Maeng et al., Applied Physics Letters 96, 082905, 2010).", "limits": "There is no silicon channel, gate metal or fixed charge, and the layer was put at the interface by hand. The potentials have no explicit long-range electrostatics. PET-MAD's energies favour large dipoles more than r²SCAN's do, so it probably exaggerates differences between layers. The slab's free faces can set its gap. The melt's height is fixed by an assumed volume for each oxide, which the added thickness mostly repeats.", "note": "This is one small glass. Its step scatters from glass to glass by 0.6 to 1.2 V, depending on the layer, so only the mean of many is a prediction. A state's shares are as the DFT code divides it among the atoms, and another division would give other shares.", "zero_of_the_shifts": "The blank only adds HfO₂ to HfO₂, which should shift nothing, yet its vacuum step lies 0.26 ± 0.05 V from that of the stack with no layer, for an unknown cause. So the zero of these shifts is unsure by about that much, and those from the blank were mostly more negative than the measured ones.", "threshold_shift_of_all_cells_V": {"mean": -1.033, "standard_error": 0.081, "cells": 127, "mean_from_the_stack_with_no_layer": -0.768}, "r2SCAN": {"vacuum_step_hafnia_less_silica_eV": 2.002, "slab_gap_eV": 2.345, "highest_filled_state_shares": {"O": 0.95, "Si": 0.0, "Hf": 0.05, "Ba": 0.0, "Ti": 0.0}, "lowest_empty_state_shares": {"O": 0.72, "Si": 0.25, "Hf": 0.0, "Ba": 0.03, "Ti": 0.0}, "threshold_shift_V": -2.776, "largest_force_left_eV_per_angstrom": 0.102, "dopants": {"Ba": {"effective_coordination_number": 4.44, "oxygen_bond_angstrom": 2.574, "share_of_its_oxygens_on_Si": 0.14, "share_of_its_oxygens_on_Hf": 0.73}, "Ti": {"effective_coordination_number": 4.16, "oxygen_bond_angstrom": 1.866, "share_of_its_oxygens_on_Si": 0.11, "share_of_its_oxygens_on_Hf": 0.56}}, "Si_O_Si_bridges": 47, "oxygens_on_one_Si": 2, "O_O_bonds": 0}, "structure_from_the_learned_potentials": {"cell_angstrom": [10.5, 10.5, 30.0], "elements": "O O O O O O Si O O O O Si O Si O O O O O O Si Si O O O Si O O Si Si O O Si O O O Si Si O O O Si O Si O Si O O O O O Si Si Si O O Si Si O Si O Si O Si O O O Si O O O Si O O O Hf O O O Hf Hf Hf O O O Hf Hf O O O O O O O O O O O Hf O O Hf O Hf O Hf O O Hf Hf O O Hf O O Hf Hf Hf O O O O O Hf Hf Hf O O O O O O Hf O O O Hf Hf O O Hf Hf O O O O Ba O Ba Ti O Ti Ba O Ba O O O Ba Ba O O", "tags": "100011010110110101000100011010111101001101001011100110001101101100100010121122221211212212122221111112212112212121122112222121111212211211122212111111111111111111", "positions_angstrom": [[0.177, 5.456, 12.825], [0.661, 9.747, 8.416], [6.392, 0.08, 6.151], [7.056, 6.276, 8.041], [9.14, 1.106, 12.038], [6.581, 4.45, 9.92], [3.548, 4.322, 8.663], [0.882, 0.253, 13.138], [1.014, 5.761, 5.793], [2.246, 8.739, 10.442], [6.554, 7.914, 13.566], [2.032, 4.522, 6.092], [3.785, 7.004, 11.817], [6.443, 9.324, 10.2], [0.21, 8.219, 6.298], [8.605, 2.092, 9.705], [8.786, 9.761, 7.141], [3.61, 5.397, 9.849], [6.623, 9.384, 8.565], [3.448, 2.837, 9.31], [7.683, 5.137, 8.972], [3.566, 8.57, 11.397], [4.848, 4.446, 7.694], [6.923, 8.059, 6.216], [3.56, 4.6, 5.44], [10.339, 6.04, 9.747], [4.998, 4.541, 11.98], [0.083, 6.417, 8.205], [1.655, 10.037, 9.657], [8.781, 2.547, 8.165], [7.234, 8.1, 10.956], [2.506, 4.671, 12.178], [1.807, 9.482, 13.626], [3.198, 9.404, 12.749], [0.452, 0.403, 6.038], [0.634, 2.8, 12.18], [10.4, 6.648, 6.594], [6.131, 1.59, 6.719], [0.612, 4.691, 10.289], [8.994, 7.504, 12.834], [1.228, 3.154, 5.643], [0.955, 4.355, 11.845], [7.602, 1.926, 7.278], [0.953, 1.858, 6.604], [0.23, 7.178, 10.849], [5.069, 4.354, 6.087], [8.764, 5.795, 9.977], [4.894, 9.146, 10.666], [7.135, 2.837, 11.833], [2.431, 1.623, 7.214], [10.278, 2.245, 7.658], [0.294, 1.206, 11.984], [7.914, 1.597, 11.057], [3.51, 1.493, 8.406], [5.62, 2.829, 5.767], [5.017, 1.381, 7.872], [7.41, 7.272, 12.403], [6.542, 4.36, 11.537], [8.871, 6.285, 6.108], [3.744, 5.429, 11.453], [0.848, 0.606, 10.592], [7.275, 6.494, 6.449], [7.296, 5.613, 12.246], [10.499, 7.083, 12.457], [2.263, 4.556, 7.704], [8.531, 4.134, 8.034], [6.969, 0.281, 10.851], [10.399, 9.663, 6.971], [6.222, 5.468, 5.694], [3.064, 0.186, 9.215], [0.997, 8.049, 13.303], [7.186, 9.444, 7.03], [5.763, 9.433, 18.877], [4.023, 10.256, 24.547], [9.268, 9.827, 15.607], [9.279, 8.091, 20.431], [9.259, 2.61, 22.546], [7.519, 7.816, 24.502], [7.525, 10.259, 24.55], [5.77, 3.858, 24.13], [5.769, 2.917, 20.454], [7.522, 1.199, 23.025], [9.244, 1.521, 18.79], [7.561, 1.451, 20.854], [4.021, 2.564, 24.497], [0.548, 0.231, 19.269], [4.025, 6.444, 23.024], [9.272, 0.08, 22.736], [9.323, 9.534, 18.81], [4.02, 5.007, 24.555], [7.538, 9.206, 20.655], [2.265, 2.604, 22.545], [0.525, 5.003, 24.56], [9.267, 7.858, 22.544], [5.774, 0.081, 22.733], [7.526, 3.989, 20.602], [2.339, 1.485, 18.878], [2.282, 4.216, 18.704], [2.293, 2.885, 20.362], [5.739, 6.748, 18.959], [0.511, 3.956, 20.531], [5.775, 9.109, 24.122], [5.768, 2.607, 22.542], [3.991, 5.458, 19.029], [7.52, 5.008, 24.56], [9.236, 2.893, 20.343], [5.721, 1.477, 19.035], [0.515, 2.561, 24.5], [9.269, 3.858, 24.134], [5.764, 8.073, 20.454], [5.774, 5.328, 22.74], [3.98, 1.445, 20.898], [7.522, 6.447, 23.03], [3.993, 6.686, 20.856], [2.2, 9.472, 18.815], [2.276, 9.106, 24.123], [0.526, 6.441, 23.027], [7.47, 0.156, 19.208], [4.153, 5.631, 16.999], [2.281, 7.853, 22.538], [7.515, 2.565, 24.503], [4.029, 7.814, 24.496], [9.274, 5.331, 22.748], [2.248, 8.053, 20.419], [4.022, 1.195, 23.022], [0.509, 5.425, 19.042], [0.521, 6.676, 20.863], [3.987, 9.196, 20.672], [0.506, 1.476, 20.86], [0.531, 7.812, 24.494], [0.518, 9.222, 20.686], [2.274, 5.326, 22.737], [9.273, 9.11, 24.128], [0.599, 0.536, 17.138], [7.539, 6.694, 20.844], [0.523, 10.253, 24.553], [7.526, 5.48, 19.03], [4.016, 0.134, 19.24], [5.784, 4.165, 18.775], [2.27, 0.078, 22.734], [0.521, 1.193, 23.027], [2.271, 3.857, 24.13], [8.739, 2.118, 15.572], [5.775, 7.856, 22.538], [4.008, 3.986, 20.58], [4.066, 0.227, 17.121], [5.643, 2.472, 16.798], [0.46, 5.61, 16.95], [5.684, 7.594, 16.583], [2.422, 0.633, 16.49], [2.127, 9.64, 15.181], [9.158, 0.81, 16.694], [9.035, 4.639, 15.747], [7.393, 5.768, 17.02], [0.302, 8.208, 16.883], [2.806, 2.086, 15.651], [9.222, 4.25, 18.726], [7.376, 0.433, 17.14], [2.373, 4.552, 15.868], [7.59, 10.267, 14.063], [2.224, 6.761, 18.881], [9.331, 6.815, 18.887]]}, "structure_after_r2SCAN": {"cell_angstrom": [10.5, 10.5, 30.0], "elements": "O O O O O O Si O O O O Si O Si O O O O O O Si Si O O O Si O O Si Si O O Si O O O Si Si O O O Si O Si O Si O O O O O Si Si Si O O Si Si O Si O Si O Si O O O Si O O O Si O O O Hf O O O Hf Hf Hf O O O Hf Hf O O O O O O O O O O O Hf O O Hf O Hf O Hf O O Hf Hf O O Hf O O Hf Hf Hf O O O O O Hf Hf Hf O O O O O O Hf O O O Hf Hf O O Hf Hf O O O O Ba O Ba Ti O Ti Ba O Ba O O O Ba Ba O O", "tags": "100011010110110101000100011010111101001101001011100110001101101100100010121122221211212212122221111112212112212121122112222121111212211211122212111111111111111111", "positions_angstrom": [[0.147, 5.414, 12.757], [0.661, 9.747, 8.416], [6.392, 0.08, 6.151], [7.056, 6.276, 8.041], [9.128, 1.05, 12.002], [6.572, 4.418, 9.878], [3.548, 4.322, 8.663], [0.878, 0.222, 13.14], [1.014, 5.761, 5.793], [2.266, 8.671, 10.346], [6.433, 7.783, 13.437], [2.032, 4.522, 6.092], [3.758, 6.967, 11.811], [6.436, 9.277, 10.199], [0.21, 8.219, 6.298], [8.587, 2.061, 9.686], [8.786, 9.761, 7.141], [3.61, 5.406, 9.828], [6.623, 9.384, 8.565], [3.448, 2.837, 9.31], [7.683, 5.137, 8.972], [3.55, 8.527, 11.359], [4.848, 4.446, 7.694], [6.923, 8.059, 6.216], [3.56, 4.6, 5.44], [10.338, 6.02, 9.742], [4.978, 4.492, 11.937], [0.083, 6.417, 8.205], [1.664, 10.012, 9.661], [8.781, 2.547, 8.165], [7.227, 8.028, 10.882], [2.484, 4.616, 12.119], [1.783, 9.424, 13.591], [3.144, 9.399, 12.654], [0.452, 0.403, 6.038], [0.6, 2.764, 12.14], [10.4, 6.648, 6.594], [6.131, 1.59, 6.719], [0.598, 4.652, 10.238], [8.951, 7.446, 12.765], [1.228, 3.154, 5.643], [0.925, 4.312, 11.804], [7.602, 1.926, 7.278], [0.953, 1.858, 6.604], [0.227, 7.162, 10.814], [5.069, 4.354, 6.087], [8.762, 5.788, 9.965], [4.884, 9.094, 10.628], [7.104, 2.781, 11.794], [2.431, 1.623, 7.214], [10.278, 2.245, 7.658], [0.271, 1.155, 11.997], [7.905, 1.54, 11.047], [3.51, 1.493, 8.406], [5.62, 2.829, 5.767], [5.017, 1.381, 7.872], [7.383, 7.194, 12.34], [6.525, 4.302, 11.5], [8.871, 6.285, 6.108], [3.728, 5.4, 11.44], [0.853, 0.56, 10.6], [7.275, 6.494, 6.449], [7.305, 5.532, 12.186], [10.461, 7.047, 12.422], [2.263, 4.556, 7.704], [8.531, 4.134, 8.034], [6.951, 0.235, 10.828], [10.399, 9.663, 6.971], [6.222, 5.468, 5.694], [3.064, 0.186, 9.215], [0.98, 7.997, 13.226], [7.186, 9.444, 7.03], [5.736, 9.105, 18.524], [3.982, 9.922, 24.189], [9.227, 9.48, 15.288], [9.23, 7.756, 20.082], [9.219, 2.276, 22.188], [7.479, 7.482, 24.144], [7.485, 9.925, 24.192], [5.73, 3.523, 23.772], [5.732, 2.594, 20.121], [7.481, 0.865, 22.667], [9.183, 1.188, 18.45], [7.528, 1.134, 20.5], [3.98, 2.229, 24.139], [0.49, -0.109, 18.944], [3.985, 6.109, 22.666], [9.232, -0.255, 22.378], [9.284, 9.21, 18.443], [3.979, 4.672, 24.197], [7.506, 8.893, 20.299], [2.225, 2.269, 22.187], [0.485, 4.669, 24.202], [9.227, 7.523, 22.186], [5.734, -0.254, 22.375], [7.495, 3.671, 20.239], [2.339, 1.194, 18.423], [2.255, 3.909, 18.361], [2.262, 2.566, 20.004], [5.727, 6.417, 18.624], [0.478, 3.634, 20.176], [5.734, 8.774, 23.764], [5.728, 2.273, 22.184], [3.958, 5.145, 18.711], [7.48, 4.674, 24.201], [9.2, 2.566, 20.0], [5.708, 1.164, 18.695], [0.475, 2.227, 24.142], [9.229, 3.524, 23.776], [5.742, 7.748, 20.113], [5.733, 4.994, 22.382], [3.918, 1.128, 20.521], [7.482, 6.112, 22.672], [3.952, 6.362, 20.482], [2.184, 9.192, 18.495], [2.236, 8.771, 23.764], [0.486, 6.106, 22.669], [7.433, -0.157, 18.862], [4.14, 5.343, 16.667], [2.241, 7.518, 22.18], [7.474, 2.231, 24.144], [3.989, 7.48, 24.137], [9.233, 4.997, 22.389], [2.222, 7.739, 20.077], [3.982, 0.86, 22.664], [0.48, 5.113, 18.718], [0.482, 6.349, 20.493], [3.971, 8.867, 20.338], [0.499, 1.16, 20.484], [0.49, 7.477, 24.136], [0.47, 8.89, 20.33], [2.233, 4.991, 22.379], [9.233, 8.776, 23.769], [0.539, 0.247, 16.838], [7.509, 6.374, 20.487], [0.483, 9.918, 24.195], [7.491, 5.151, 18.7], [4.025, -0.197, 18.918], [5.721, 3.849, 18.454], [2.23, -0.257, 22.376], [0.481, 0.859, 22.669], [2.231, 3.523, 23.772], [8.756, 1.714, 15.186], [5.734, 7.522, 22.18], [3.963, 3.668, 20.249], [4.099, -0.026, 16.816], [5.566, 2.257, 16.49], [0.449, 5.332, 16.616], [5.701, 7.28, 16.277], [2.431, 0.528, 16.424], [2.149, 9.466, 15.112], [9.168, 0.456, 16.385], [9.053, 4.226, 15.565], [7.325, 5.364, 16.675], [0.357, 7.902, 16.587], [2.848, 1.916, 15.465], [9.198, 3.91, 18.358], [7.329, 0.121, 16.764], [2.363, 4.373, 15.508], [7.333, 10.18, 14.089], [2.18, 6.466, 18.519], [9.276, 6.48, 18.528]]}, "run_times": ["melt and quench of 2 cells with the learned potential PET-MAD, 64 runs (162 atoms): 2,388 to 5,431 s each on 4 vCPUs (AMD EPYC, Intel Xeon).", "r²SCAN relaxation, 127 runs (162 atoms): 102 to 823 s each on 16 vCPUs (AMD EPYC, Intel Xeon).", "HSE06 single point, 4 runs (162 atoms): 502 to 1,070 s each on 16 vCPUs (AMD EPYC, Intel Xeon)."]}